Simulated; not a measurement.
{"formula": "K2B2S7", "space_group": "C2/c", "property": "orbital make-up of the electronic states", "method": {"name": "r²SCAN, with Löwdin's projections of the states", "program": "our DFT code", "known_error": "In our tests on 61 crystals, our DFT code and VASP agreed within 0.05 eV on a centre and 1 point on a share nine times in ten, but another choice of orbitals often changes a share by 10 to 60% of itself, and typically moves a centre by 0.1 eV, or by 0.3 for an early metal's d and 0.7 for a metal's p."}, "notes": ["Our DFT code projects the states on free atoms' orbitals, made orthogonal by Löwdin's method, and our own script averages over energy, so counts and shares are approximate.", "A shell's centre is the mean energy of the middle 80% of its filled states, over all its element's atoms, and its marks are the means around their 10% and 90% points. Its count includes its share of the bonds, so a formally empty shell has one too.", "Energies are from the valence-band top, and states are counted down to −17 eV. A shell may have gaps between its marks, so its centre is a mean and needn't be a level. Weight in a distant band can pull a mark far out, and the centre too.", "The shares of the highest filled and the lowest empty state are means over any states that are degenerate with them. Those within 0.3 eV can differ, since a flatter band nearby can outweigh that state.", "The rest of the states lies in shells that aren't named, such as most elements' outer s, or in no orbital, as between the atoms. Most metals' empty p shells aren't projected on, so their neighbours' counts and shares take in part of that weight.", "The remaining notes are on the crystal's structure and ground state.", "The gap in r²SCAN is typically 20 to 30% too narrow, by our tests."], "values": {"filled_shells": {"K 3p": {"electrons_per_atom": 6.0, "centre_eV": -13.14, "lower_mark_eV": -13.2, "upper_mark_eV": -13.1}, "B 2p": {"electrons_per_atom": 2.3, "centre_eV": null, "lower_mark_eV": null, "upper_mark_eV": -2.0}, "S 3p": {"electrons_per_atom": 4.4, "centre_eV": -2.88, "lower_mark_eV": -7.2, "upper_mark_eV": -0.4}}, "shares_within_0.3_eV_of_the_valence_band_top_percent": {"S 3p": 94, "B 2p": 2, "the rest": 4}, "shares_within_0.3_eV_of_the_conduction_band_bottom_percent": {"S 3p": 70, "B 2p": 6, "the rest": 24}, "shares_of_the_highest_filled_state_percent": {"S 3p": 95, "B 2p": 1, "the rest": 3}, "shares_of_the_lowest_empty_state_percent": {"S 3p": 66, "B 2p": 6, "the rest": 28}}, "structure": {"cell": {"a": 14.943, "b": 6.846, "c": 11.811, "beta": 123.06}, "sites": [["K", "8f", 0.1012, 0.2307, 0.0228], ["B", "8f", 0.1164, 0.2756, 0.3512], ["S", "4e", 0, 0.4552, 0.25], ["S", "8f", 0.0773, 0.02, 0.2704], ["S", "8f", 0.1368, 0.2943, 0.5253], ["S", "8f", 0.2305, 0.3769, 0.3408]], "relaxed_in": "r²SCAN", "starting_structure": "a measured one from the Crystallography Open Database"}, "ground_state": {"method": "r²SCAN", "program": "our DFT code", "energy_above_hull_meV_per_atom": 0, "magnetic_order": "none"}, "notes_on_the_results": {"notes": ["Part of B 2p lies far down, among the s bands, which pull its lower mark down to −14.2 eV, and can pull its centre too, which comes out at −6.68 eV, so neither is given as a value.", "The highest energy at which K 3p holds most of the states is −12.93 eV, and the next band begins 0.15 eV above that."]}, "run_times": {"this_property": ["Our DFT code, r²SCAN single point with density of states (22 atoms, 4×4×4 k-mesh, 9×9×9 k-mesh for the density of states): 56 s on 16 vCPUs (AMD EPYC)."]}}